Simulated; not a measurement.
{"formula": "Ca4SbAsO", "space_group": "I4mm", "property": "lattice thermal conductivity", "of": {"temperature_K": 300}, "method": {"name": "the phonons' Boltzmann equation with three-phonon, four-phonon and isotope scattering, and wave-like tunnelling between branches, on forces from r²SCAN", "program": "The DFT code, phono3py 4.13 and FourPhonon 1.3, with our own scripts for the force constants", "known_error": "In our test of r²SCAN near 300 K on 44 crystals that are bonded in three dimensions, it lay typically 13% above single crystals' measured values and 50% above polycrystals', and one in ten was off by a factor of 2."}, "notes": ["Sb and As are ordered here on sites with like surroundings, over which a real sample may mix them at random. The conductivity is the ordered model's. Scattering by disorder is left out, so the disordered alloy's may be several times lower, above all where it mixes unlike masses.", "The conductivity is a mean over directions, for the perfect lattice as it is at 0 K, whether or not that survives to this temperature.", "The force constants were fitted to the forces in 148 randomly displaced supercells, with Born charges found by perturbation theory with r²SCAN.", "The strongest bonds set the cubic forces' share, which says little of a loosely held atom.", "The carriers' medians are weighted by the heat that each mode carries, and that of the free path needn't be the product of the other two. These medians follow whichever modes still carry the heat, so more scattering can raise them.", "Branches are counted from the lowest at each wavevector.", "The phonons' mesh has 2,250 wavevectors, and a listed mode's share of the heat is that of all its equivalent wavevectors together. The modes nearest Γ also stand for the longer waves that the mesh misses, so their shares, and those of the lowest frequencies, depend on the mesh.", "Tunnelling between branches is in the conductivity, and is left out of the shares of the heat and of the medians.", "An element's sites are numbered in the order in which the structure lists them.", "Wavevectors q are in the reciprocal axes of the conventional cell.", "The values leave out spin–orbit coupling.", "The remaining notes are on the crystal's structure and ground state.", "The gap in r²SCAN is typically 20 to 30% too narrow, by our tests.", "With spin–orbit coupling a gap in r²SCAN is usually too narrow, so it needn't be nearer the real one than the gap without."], "structure": {"cell": {"a": 4.594, "c": 16.121}, "sites": [["Ca", "2a", 0, 0, 0], ["Ca", "2a", 0, 0, 0.3458], ["Ca", "4b", 0, 0.5, 0.1581], ["Sb", "2a", 0, 0, 0.8026], ["As", "2a", 0, 0, 0.5286], ["O", "2a", 0, 0, 0.1462]], "relaxed_in": "r²SCAN", "starting_structure": "a calculated one, made by putting other elements into a structure from the Materials Project or the Crystallography Open Database and relaxing it with the learned potential PET-OMat"}, "values": {"conductivity_W_per_m_K": 3.5, "conductivity_by_axis_W_per_m_K": {"a": 3.9, "b": 3.9, "c": 2.6}, "isotopically_pure_conductivity_W_per_m_K": 3.5, "conductivity_in_100_nm_grains_W_per_m_K": 2.4, "conductivity_by_axis_within_one_100_nm_grain_W_per_m_K": {"a": 2.8, "b": 2.8, "c": 1.6}, "frequency_below_which_heat_is_carried_in_100_nm_grains_cm-1": {"50%": 72, "90%": 243}, "percent_of_heat_by_the_lowest_three_branches_in_100_nm_grains": 61, "lattice_thermal_diffusivity_mm2_per_s": 2.2, "isochoric_heat_capacity_MJ_per_m3_K": 1.58, "heat_carriers": {"median_free_path_nm": 32, "median_speed_km_per_s": 2.9, "median_lifetime_ps": 10, "percent_of_heat_capacity_that_carries_half_the_heat": 1.1}, "frequency_below_which_heat_is_carried_cm-1": {"50%": 57, "90%": 204}, "percent_of_heat_by_frequency_cm-1": {"0 to 50": 42, "50 to 100": 33, "100 to 150": 8, "150 to 200": 7, "200 to 250": 4, "250 to 300": 1, "300 to 350": 3, "over 350": 3}, "percent_of_heat_by_branch": {"1": 24, "2": 22, "3": 26, "4": 1, "5": 2, "6": 1, "7 to 21": 23}, "modes_that_carry_the_most_heat": [{"branch": 3, "at": "q = (1/15, 0, 1/5)", "equivalent_wavevectors": 8, "frequency_cm-1": 33, "speed_km_per_s": 5.1, "lifetime_ps": 30, "percent_of_heat": 3.3}, {"branch": 1, "at": "q = (1/15, 0, 0)", "equivalent_wavevectors": 4, "frequency_cm-1": 15, "speed_km_per_s": 3.2, "lifetime_ps": 110, "percent_of_heat": 2.9}, {"branch": 3, "at": "q = (1/15, 0, 0)", "equivalent_wavevectors": 4, "frequency_cm-1": 27, "speed_km_per_s": 5.4, "lifetime_ps": 34, "percent_of_heat": 2.6}, {"branch": 3, "at": "q = (0, 0, 1/5)", "equivalent_wavevectors": 2, "frequency_cm-1": 21, "speed_km_per_s": 5.0, "lifetime_ps": 90, "percent_of_heat": 2.3}, {"branch": 1, "at": "q = (1/15, 0, 1/5)", "equivalent_wavevectors": 8, "frequency_cm-1": 20, "speed_km_per_s": 3.1, "lifetime_ps": 48, "percent_of_heat": 1.9}, {"branch": 2, "at": "q = (0, 0, 1/5)", "equivalent_wavevectors": 2, "frequency_cm-1": 13, "speed_km_per_s": 3.0, "lifetime_ps": 160, "percent_of_heat": 1.5}, {"branch": 1, "at": "q = (0, 0, 1/5)", "equivalent_wavevectors": 2, "frequency_cm-1": 13, "speed_km_per_s": 3.0, "lifetime_ps": 160, "percent_of_heat": 1.5}, {"branch": 3, "at": "q = (1/15, 1/15, 1/5)", "equivalent_wavevectors": 8, "frequency_cm-1": 42, "speed_km_per_s": 5.0, "lifetime_ps": 16, "percent_of_heat": 1.5}], "heat_capacity_weighted_anharmonic_linewidth_percent_of_frequency": 2.0, "cubic_forces_at_classical_thermal_displacements_percent_of_harmonic": 16, "four_phonon_percent_of_heat_carrying_phonons_scattering": 10, "tunnelling_percent_of_conductivity": 4}, "ground_state": {"method": "r²SCAN", "program": "dft", "energy_above_hull_meV_per_atom": 1, "magnetic_order": "none"}, "notes_on_the_results": {"notes": ["The conductivity would be 14% higher without four-phonon scattering, and unchanged in the relaxation-time approximation.", "Our own correction for the longest sound waves, which phono3py's mesh samples poorly, gives 9% of the conductivity.", "The grains' walls are taken to scatter every phonon. The conductivity in grains includes 0.16 W/(m K) of tunnelling, which was calculated again with the walls' scattering added to the modes' widths. The values by axis within one grain include tunnelling.", "Tunnelling isn't calculated again for the mean values without four-phonon scattering and with one isotope of each element, but is held at 0.15 W/(m K).", "By the fitted force constants, the lowest optical mode at Γ is 91 cm⁻¹, moving the atoms mostly perpendicular to c, with 47% of its kinetic energy on Sb, 38% on As and 15% on Ca; and the lowest mode of the waves that double the cell, at the zone-boundary point q = (0, 0, 1), is 49 cm⁻¹, moving the atoms mostly perpendicular to c, with 41% of its kinetic energy on Sb, 34% on Ca (24% on Ca3) and 21% on As. A mode can be low because its atoms are heavy, so these shares needn't show which atom is held most loosely.", "A separate calculation of its harmonic spectrum, by frozen waves, found no imaginary mode at its own wavevectors."]}, "run_times": {"this_property": ["Drawing of randomly displaced supercells: 1 s on 4 vCPUs (AMD EPYC).", "r²SCAN single point, 142 runs: from 12 s (21 atoms, 12 k-points) to 35 s (35 atoms, 8 k-points) on 4 vCPUs (AMD EPYC), summing to 50 min.", "r²SCAN single point, 10 runs: from 11 s (21 atoms, 36 k-points) to 25 s (35 atoms, 3×3×3 k-mesh) on 16 vCPUs (AMD EPYC), summing to 2.4 min.", "r²SCAN DFPT permittivity and Born charges with their ground state (7 atoms, 100 k-points, 600-point k-mesh for the density and further k-points of its own for the field's response): 2.2 min on 4 vCPUs (AMD EPYC).", "phono3py and FourPhonon, phonon Boltzmann transport with three-phonon scattering and randomly sampled four-phonon processes, after a fit of force constants to given forces (7 atoms, 2,250 three-phonon q-points): 4.3 min on 16 vCPUs (AMD EPYC).", "Together these used 5.3 vCPU-hours."]}}